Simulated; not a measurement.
{"formula": "LaTe2", "space_group": "P4/nmm", "property": "Seebeck coefficient against doping and temperature", "of": {"carriers": "holes"}, "method": {"name": "Boltzmann equation at a constant relaxation time, on r²SCAN's bands with spin–orbit coupling and without rVV10", "program": "The DFT code and BoltzTraP2 26.3.1", "known_error": "In our tests on six undoped semimetals at 300 K, it had the wrong sign in four, and missed the measured coefficients by 9 to 177 μV/K. In later tests with the DFT code on ScAs and WSi₂, whose bands overlap by over 1 eV, it had the right signs, and missed their small coefficients by up to 7 μV/K. Our only test on a doped crystal whose bands overlap by over 0.1 eV in r²SCAN was Cu₃SbSe₄, which is really a semiconductor, and there it missed measured coefficients by up to 340 μV/K. Our checks add no k-points between the lines that a note describes, so a value can occasionally be off by several times what they show, above all where many bands cross near an edge, as in a supercell."}, "notes": ["Each mass is that of one parabolic band with as many holes and the same conductivity or Seebeck coefficient. Those are of the holes alone, and count the undoped crystal's own among them. The Seebeck mass is null where no such band was found.", "While one sign of carrier conducts, the coefficient depends on how the relaxation time changes with energy, and not on its length. The second set of values has scattering in proportion to the density of states, which in doped crystals missed measurements by more, nearly always falling short, and sometimes had the wrong sign. Among undoped semimetals it had the measured sign in CoSi, NbP, NbAs, TaAs and ScAs, but on r²SCAN's bands not in Fe₂VAl.", "The highest power factor is sought among the dopings of 10¹⁷ to 10²¹ per cm³ that give the coefficient the carriers' own sign, and leave the Fermi level within 0.5 eV of the overlap.", "Doping only moves the Fermi level in the static crystal's bands, which is crude at 10²¹ per cm³. Phonon drag and polarons are left out, and whether the crystal can be so doped or so heated isn't calculated.", "The remaining notes are on the crystal's structure and ground state.", "A measured crystal that otherwise matches it is reported with a distortion to a lower symmetry, which the calculated one lacks."], "caution": "Some of these results are doubtful; see the notes after them.", "structure": {"origin_choice": 2, "cell": {"a": 4.551, "c": 9.216}, "sites": [["La", "2c", 0.25, 0.25, 0.2731], ["Te", "2a", 0.75, 0.25, 0], ["Te", "2c", 0.25, 0.25, 0.6334]], "relaxed_in": "r²SCAN+rVV10", "starting_structure": "a calculated one from the Materials Project"}, "values": {"net_doping_per_cm3": [1e+18, 1e+19, 1e+20, 1e+21], "seebeck_coefficient_microvolt_per_K": {"300 K": [1, 1, 1, 0], "600 K": [2, 2, 2, 0], "900 K": [3, 3, 3, 0]}, "seebeck_coefficient_with_scattering_by_density_of_states_microvolt_per_K": {"300 K": [7, 7, 7, 1], "600 K": [12, 12, 12, 2], "900 K": [16, 16, 15, 4]}, "seebeck_coefficient_by_axis_microvolt_per_K": {"a": {"300 K": [1, 1, 1, 0], "600 K": [2, 2, 2, 0], "900 K": [3, 3, 3, 0]}, "c": {"300 K": [null, null, null, null], "600 K": [null, null, null, null], "900 K": [null, null, null, null]}}, "conductivity_over_relaxation_time_1e18_per_ohm_m_s": {"300 K": [410, 410, 410, 420], "600 K": [410, 410, 410, 420], "900 K": [410, 410, 410, 410]}, "conductivity_over_relaxation_time_by_axis_1e18_per_ohm_m_s": {"a": {"300 K": [620, 620, 620, 630], "600 K": [610, 610, 620, 620], "900 K": [610, 610, 610, 620]}, "c": {"300 K": [null, null, null, null], "600 K": [null, null, null, null], "900 K": [null, null, null, null]}}, "undoped_seebeck_coefficient_microvolt_per_K": {"300 K": 1, "600 K": 2, "900 K": 3}, "undoped_seebeck_coefficient_with_scattering_by_density_of_states_microvolt_per_K": {"300 K": 7, "600 K": 12, "900 K": 16}, "undoped_seebeck_coefficient_by_axis_microvolt_per_K": {"a": {"300 K": 1, "600 K": 2, "900 K": 3}, "c": {"300 K": null, "600 K": null, "900 K": null}}, "undoped_conductivity_over_relaxation_time_1e18_per_ohm_m_s": {"300 K": 410, "600 K": 410, "900 K": 410}, "undoped_conductivity_over_relaxation_time_by_axis_1e18_per_ohm_m_s": {"a": {"300 K": 620, "600 K": 610, "900 K": 610}, "c": {"300 K": null, "600 K": null, "900 K": null}}, "undoped_carriers_of_each_sign_per_cm3": {"300 K": 2.6e+21, "600 K": 2.6e+21, "900 K": 2.6e+21}, "fermi_level_below_the_valence_band_top_eV": {"300 K": [1.53, 1.54, 1.55, 1.73], "600 K": [1.54, 1.54, 1.56, 1.73], "900 K": [1.54, 1.54, 1.56, 1.73]}, "conductivity_mass_in_electron_masses": {"300 K": [0.37, 0.37, 0.37, 0.39], "600 K": [0.37, 0.37, 0.37, 0.39], "900 K": [0.37, 0.37, 0.38, 0.39]}, "seebeck_mass_in_electron_masses": {"300 K": [null, null, null, null], "600 K": [0.38, 0.38, 0.37, 0.3], "900 K": [0.38, 0.38, 0.37, 0.3]}, "highest_power_factor_over_relaxation_time_1e10_W_per_m_K2_s": {"300 K": null, "600 K": null, "900 K": null}, "doping_at_that_power_factor_per_cm3": {"300 K": null, "600 K": null, "900 K": null}, "seebeck_coefficient_at_that_power_factor_microvolt_per_K": {"300 K": null, "600 K": null, "900 K": null}, "overlap_of_these_bands_eV": 3.41}, "ground_state": {"method": "r²SCAN+rVV10", "program": "dft", "energy_above_hull_meV_per_atom": 0, "magnetic_order": "none"}, "notes_on_the_results": {"notes": ["The undoped crystal's own electrons and holes change the coefficient by 10 μV/K or more up to 10²⁰ per cm³ at 300 K, up to 10²¹ at 600 K and up to 10²¹ at 900 K, and the second set's often at heavier doping and lower temperature too. Those values hang on the overlap, and on giving electrons and holes the same relaxation time. r²SCAN can close a real gap.", "The bands have an overlap of 3.41 eV, against an overlap of 3.58 eV without spin–orbit coupling. A narrow gap or an overlap can change much with the method, and these results with it. r²SCAN puts empty f bands too low and filled ones too high, so these results would be unreliable if the narrow f bands of La lay near a band edge, which this calculation doesn't tell.", "Within 0.3 eV of their top, the valence bands have maxima at A (one valley). Valleys with a barrier of under 15 meV between them count as one. Where two bands cross, the interpolation can make the crossing look like a valley.", "The sums count the calculated bands' states within 1.2 eV of the band edges, with BoltzTraP2's limit on the Fermi function's argument (fd._FD_XMAX) set to 60. For the second set, our script finds the mean squared velocity at each energy in bins of 0.005 meV, on up to eight randomly shifted k-meshes.", "BoltzTraP2 interpolated the bands from 1,255 k-points that symmetry leaves distinct, and misses further points in and around the overlap by about 11 meV. The crystal's lattice planes lie up to 9.2 Å apart, so each k-point near a band edge was put on a line of 12 across the zone, at right angles to those planes. As a check, the sums were repeated with lines of half as many, and with a Fourier series that is smoother from one line to the next, and on a coarser mesh of the interpolated bands, each time with other random shifts. That changes the given tables of Seebeck coefficients and conductivities by 5% or less, with a coefficient's size taken as at least 86 μV/K and at most 500. Any that it changes by over 5%, or doesn't give, is null, as is an axis's coefficient wherever its conductivity is. So is any mass or power factor that rests on one, or itself changes by over 10%, or whose best doping isn't settled.", "If the real crystal has a gap, even HSE06 may leave it too narrow or closed, since the structure was relaxed without one, which can move the bonds that set it.", "The undoped values hang on the overlap, and the coefficient above all on the assumption that electrons and holes have the same relaxation time.", "The values without an axis are for grains of all orientations side by side. It can conduct under 5% as well along c as it does at best, so the coefficient there is of little use, and a few carriers of the other sign can set it."]}, "run_times": {"this_property": ["r²SCAN single point, 2 runs (6 atoms): 5 s (75 k-points) and 8 s (486 k-points) on 4 vCPUs (AMD EPYC).", "r²SCAN single point with band energies (6 atoms, 216 k-points, bands at 121 k-points): 21 s on 4 vCPUs (AMD EPYC).", "r²SCAN+SOC single point with band energies, 4 runs (6 atoms, 294 k-points): from 16 s (bands at 30 k-points) to 29 s (bands at 257 k-points) on 16 vCPUs (AMD EPYC), summing to 93 s.", "r²SCAN+SOC single point with band energies, 3 runs (6 atoms, 294 k-points, bands at 195 k-points): 3.2 to 5.9 min each on 4 vCPUs (Intel Xeon), summing to 13 min.", "BoltzTraP2, band interpolation and Boltzmann transport, 4 runs (6 atoms, 17 bands): from 48 s to 2.3 min (both of those: 1,255 irreducible k-points) on 4 vCPUs, summing to 5.3 min.", "BoltzTraP2, band interpolation and search for valleys (6 atoms, 17 bands, 676 irreducible k-points): 11 s on 4 vCPUs (Intel Xeon).", "Together these used 1.7 vCPU-hours."]}}